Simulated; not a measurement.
{"series": "insertion in a surface bond, as the reaction changes (crystal: Si; face: (111); cover of the other sites: Cl; at a surface Si atom)", "what_changes": "the reaction", "about": "These values are gathered from the members' own records, and the series may have further members that aren't given here. A pair of members is compared in the methods that have both. The methods disagree on it if two put it in opposite orders, each by more than any stated margin, and it's otherwise too close to tell if one is within that margin. Signs are counted likewise. A percentage is null where the mean size is within the margin. Agreement between methods doesn't show that they're right.", "quantities": [{"quantity": "the adsorption energy, in eV", "methods_and_checks": [{"for": ["SiCl₂(g) + Cl* → SiCl₃*"], "about": "Plane-wave PAW DFT on slabs in the DFT code, with no zero-point terms. A learned potential proposed the structures, r²SCAN+rVV10 converged them, and any other method is a single point on those. This sort of step hasn't been checked against measurements. Where 17 of our saddles' energies from the gas were set against experiments, mostly for small molecules on silicon and metals, r²SCAN+rVV10 was off by 0.38 eV on average (70% of their mean size), and too low in 16. On the same structures the error was 0.30 eV (55%) in rev-vdW-DF2, 0.28 eV (51%) in RPBE. RPBE has no dispersion term, so can put a state that dispersion binds, as it does a large adsorbed molecule, far too high. The methods' agreement is therefore also counted without it. A value “on a cluster” is a hybrid's on the slab, corrected to the named method on a cluster that is cut from it, and so isn't independent of that hybrid's."}, {"for": ["SiH₂(g) + Cl* → SiH₂Cl*"], "about": "Plane-wave PAW DFT on slabs in the DFT code, with no zero-point terms. A learned potential proposed the structures, r²SCAN+rVV10 converged them, and any other method is a single point on those. This sort of step hasn't been checked against measurements. Where 17 of our saddles' energies from the gas were set against experiments, mostly for small molecules on silicon and metals, r²SCAN+rVV10 was off by 0.38 eV on average (70% of their mean size), and too low in 16. On the same structures the error was 0.30 eV (55%) in rev-vdW-DF2, 0.28 eV (51%) in RPBE. RPBE has no dispersion term, so can put a state that dispersion binds, as it does a large adsorbed molecule, far too high. The methods' agreement is therefore also counted without it."}], "members": [{"member": "SiCl₂(g) + Cl* → SiCl₃*", "r²SCAN+rVV10": -0.28, "CCSD(T) on a cluster": -0.33, "HSE06-D3(BJ)": -0.35, "rev-vdW-DF2": -0.26, "RPBE": 0.15, "ωB97M-V on a cluster": -0.34}, {"member": "SiH₂(g) + Cl* → SiH₂Cl*", "note": "Its own record lists a doubt. Its barrier is out of a deeper well, in which a bond has already changed.", "r²SCAN+rVV10": -0.71, "HSE06-D3(BJ)": -0.85, "rev-vdW-DF2": -0.67, "RPBE": 0.08}], "agreement": {"margin": 0.03, "all methods but CCSD(T) on a cluster and RPBE and ωB97M-V on a cluster": {"on_each_member's_sign": {"agree": 2, "disagree": 0}, "on_each_pair's_order": {"agree": 1, "disagree": 0}}, "all methods": {"on_each_member's_sign": {"agree": 0, "disagree": 2}, "on_each_pair's_order": {"agree": 1, "disagree": 0}}, "HSE06-D3(BJ) against r²SCAN+rVV10": {"on_each_member's_sign": {"agree": 2, "disagree": 0}, "on_each_pair's_order": {"agree": 1, "disagree": 0}, "mean_difference": -0.105, "mean_absolute_difference_as_percent_of_the_mean_size": 21.2, "mean_absolute_difference_in_changes_between_members_as_percent_of_their_mean_size": 16.3}, "rev-vdW-DF2 against r²SCAN+rVV10": {"on_each_member's_sign": {"agree": 2, "disagree": 0}, "on_each_pair's_order": {"agree": 1, "disagree": 0}, "mean_difference": 0.03, "mean_absolute_difference_as_percent_of_the_mean_size": 6.1, "mean_absolute_difference_in_changes_between_members_as_percent_of_their_mean_size": 4.7}, "RPBE against r²SCAN+rVV10": {"on_each_member's_sign": {"agree": 0, "disagree": 2}, "on_each_pair's_order": {"agree": 1, "disagree": 0}, "mean_difference": 0.61, "mean_absolute_difference_as_percent_of_the_mean_size": 123.2, "mean_absolute_difference_in_changes_between_members_as_percent_of_their_mean_size": 83.7}}}]}